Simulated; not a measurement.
{"formula": "Zn(NH3)CO3", "space_group": "Pna2_1", "property": "electric field gradients and quadrupole couplings", "method": {"name": "r²SCAN+rVV10", "program": "dft", "known_error": "In our tests on 74 crystals, 83 quadrupole couplings of various elements lay typically 10% from the measured ones, and within 25% four times in five, though small ones can be far off."}, "notes": ["The gradients are for atoms at rest. Vzz is the tensor's principal value of largest size. A coupling is the size of eQVzz/h, for the isotope's tabulated quadrupole moment Q (Stone, IAEA, INDC(NDS)-0833, 2021). A site's number counts its element's sites in the structure's order.", "Our tests had no ²H, and no ¹⁴N in a molecule. Where water or a CH₃, NH₃ or NH₄ group turns, a measured coupling is an average, and can be far smaller.", "The remaining notes are on the crystal's structure and ground state.", "The gap in r²SCAN+rVV10 is typically 20 to 30% too narrow, by our tests."], "caution": "Some of these results are doubtful; see the notes after them.", "structure": {"cell": {"a": 9.197, "b": 7.543, "c": 5.256}, "sites": [["Zn", "4a", 0.1425, 0.1826, 0], ["C", "4a", 0.122, 0.8617, 0.2579], ["O", "4a", -0.0148, 0.8935, 0.2242], ["O", "4a", 0.1606, 0.7189, 0.3733], ["O", "4a", 0.2181, 0.9688, 0.1746], ["N", "4a", 0.0606, 0.3456, 0.2606], ["H", "4a", 0.0447, 0.6303, 0.7114], ["H", "4a", 0.0611, 0.2818, 0.4321], ["H", "4a", 0.1099, 0.4656, 0.2863]], "relaxed_in": "r²SCAN+rVV10", "starting_structure": "a calculated one from the Materials Project"}, "values": {"sites": {"Zn": {"Vzz_1e21_V_per_m2": 4.23, "asymmetry": 0.84, "isotope": "67Zn", "quadrupole_coupling_size_MHz": 12.5, "highest_NQR_line_MHz": 3.39}, "C": {"Vzz_1e21_V_per_m2": 2.92, "asymmetry": 0.11}, "O1": {"Vzz_1e21_V_per_m2": 12.3, "asymmetry": 0.73, "isotope": "17O", "quadrupole_coupling_size_MHz": 7.61, "highest_NQR_line_MHz": 2.11}, "O2": {"Vzz_1e21_V_per_m2": 12.0, "asymmetry": 0.64, "isotope": "17O", "quadrupole_coupling_size_MHz": 7.44, "highest_NQR_line_MHz": 2.09}, "O3": {"Vzz_1e21_V_per_m2": 11.3, "asymmetry": 0.67, "isotope": "17O", "quadrupole_coupling_size_MHz": 6.99, "highest_NQR_line_MHz": 1.95}, "N": {"Vzz_1e21_V_per_m2": -4.22, "asymmetry": 0.04, "Vzz_axis": "at 66° to the line to its nearest atom, an H", "isotope": "14N", "quadrupole_coupling_size_MHz": 2.08, "highest_NQR_line_MHz": 1.58}, "H1": {"Vzz_1e21_V_per_m2": 3.41, "asymmetry": 0.09, "isotope": "2H", "quadrupole_coupling_size_MHz": 0.235, "highest_NQR_line_MHz": 0.182}, "H2": {"Vzz_1e21_V_per_m2": 3.25, "asymmetry": 0.06, "isotope": "2H", "quadrupole_coupling_size_MHz": 0.224, "highest_NQR_line_MHz": 0.172}, "H3": {"Vzz_1e21_V_per_m2": 3.25, "asymmetry": 0.07, "isotope": "2H", "quadrupole_coupling_size_MHz": 0.225, "highest_NQR_line_MHz": 0.172}}}, "ground_state": {"method": "r²SCAN+rVV10", "program": "dft", "energy_above_hull_meV_per_atom": 3, "magnetic_order": "none"}, "notes_on_the_results": {"notes": ["Among the atoms of N, Vzz lies along 4 different directions.", "By Löwdin's projections, N's p orbital along the axis of Vzz holds 1.71 electrons, and the two across it 1.37 each on average. These counts move charge from anions to cations, so they compare only between sites with like neighbours, and to about 0.03 electron. In our tests such counts followed large changes of a gradient, but not always those of about 10%.", "Where the asymmetry is near 1, Vzz's sign and axis say little.", "The remaining notes are on the crystal's structure and ground state.", "The crystal's relaxation moved far from the starting structure."]}, "run_times": {"this_property": ["r²SCAN+rVV10 single point with electric field gradients (36 atoms, 120 k-points): 21 s on 16 vCPUs (AMD EPYC).", "r²SCAN+rVV10 single point (36 atoms, 120 k-points): 28 s on 16 vCPUs (AMD EPYC).", "Together these used 13 vCPU-minutes."]}}